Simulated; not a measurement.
{"formula": "CaGaGe", "space_group": "Imm2", "property": "relaxed structure and formation energy", "method": {"name": "r²SCAN", "program": "dft", "known_error": "On alloys and other crystals with few anions or none in our tests, it missed measured formation enthalpies by 0.05 eV per atom and volumes by 1.5% on average. Its competing phases and elements may have used any of our builds. Put on one zero, their energies agreed within 0.13 meV per atom in nine of ten, but about one magnetic run in fifty ended in another state."}, "notes": ["A learned potential took the relaxation's first steps, and DFT finished it. No distortion of lower symmetry was looked for, except any that an order of spins or orbitals brings, so the crystal may be unstable against one.", "The hull is built from a list of measured and predicted phases of these elements, in the same method. Most of those were relaxed by a learned potential and then loosely by DFT, which in a few left the potential's cell as it was.", "The states at the Fermi level are averaged over about 0.1 eV.", "A label such as Ca1 counts that element's sites, in the structure's order.", "The formation energy is relative to fcc Ca, α-Ga and diamond Ge."], "caution": "Some of these results are doubtful; see the notes after them.", "structure": {"cell": {"a": 4.189, "b": 8.726, "c": 7.287}, "sites": [["Ca", "2a", 0, 0, 0], ["Ca", "2b", 0, 0.5, 0.0293], ["Ga", "4d", 0, 0.2033, 0.3421], ["Ge", "4d", 0, 0.2435, 0.6764]], "relaxed_in": "r²SCAN", "before_relaxation": {"source": "a calculated one from the Alexandria database", "space_group": "Imm2", "cell": {"a": 4.246, "b": 8.652, "c": 7.417}, "sites": [["Ca", "2a", 0, 0, 0], ["Ca", "2b", 0, 0.5, 0.0486], ["Ga", "4d", 0, 0.1925, 0.3478], ["Ge", "4d", 0, 0.2463, 0.6825]]}}, "values": {"formation_energy_eV_per_atom": -0.576, "energy_above_hull_meV_per_atom": 43, "cohesive_energy_eV_per_atom": 3.51, "band_gap_eV": 0.0, "states_at_fermi_level_per_eV_per_atom": 0.25, "unenhanced_sommerfeld_coefficient_mJ_per_K2_per_mol_of_atoms": 0.59, "density_g_per_cm3": 4.55, "volume_Å3_per_atom": 22.2, "magnetic_order": "none", "dimensions_of_bonding": 3, "is_polar": true, "nearest_neighbours_Å": {"Ga–Ge": 2.46, "Ca–Ga": 3.06}, "neighbours": {"Ca1": "6 Ga (2 at 3.06 and 4 at 3.52 Å) and 6 Ge (2 at 3.17 and 4 at 3.32 Å)", "Ca2": "6 Ga (4 at 3.06 and 2 at 3.45 Å) and 6 Ge (4 at 3.17 and 2 at 3.41 Å)", "Ga": "3 Ge at 2.46 Å and 6 Ca (3 at 3.06, 1 at 3.45 and 2 at 3.52 Å)", "Ge": "3 Ga at 2.46 Å and 6 Ca (3 at 3.17, 2 at 3.32 and 1 at 3.41 Å)"}, "shortest_distances_of_other_pairs_Å": {"Ga–Ga": 3.55}, "lowest_mixture_of_other_formulas": [{"formula": "Ca3Ga4Ge2", "space_group": "C2/m", "share_of_atoms": 0.75, "formation_energy_eV_per_atom": -0.609, "structure_is_from": "Alexandria"}, {"formula": "CaGe2", "space_group": "R-3m", "share_of_atoms": 0.25, "formation_energy_eV_per_atom": -0.56, "structure_is_from": "the Materials Project"}], "energy_above_that_mixture_meV_per_atom": 21}, "measured": ["Measured on CaGaGe (P63/mmc): volume 22.31 Å³/atom (diffraction)."], "notes_on_the_results": {"notes": ["The crystal lies 43 meV per atom above another structure of this formula, a measured one (COD 1539877) in space group P6_3/mmc. That structure has a formation energy of −0.619 eV per atom and 22.2 Å³ per atom, and is listed with 12 atoms in its primitive cell. On its own mesh of k-points, that structure's gap is zero in r²SCAN.", "No moments survive from a start with parallel spins.", "Its electrons could fill whole bands, but these overlap the next by at least 0.82 eV."]}, "run_times": {"relaxation_and_ground_state": ["The learned potential PET-MAD, first guess at the structure, which DFT may not use (6 atoms): 10 s on 4 vCPUs (Intel Xeon).", "r²SCAN single point, 4 runs (6 atoms): from 13 s (288 k-points, light settings) to 19 s (720 k-points) on 4 vCPUs (Intel Xeon), summing to 64 s.", "r²SCAN relaxation (6 atoms, 288 k-points, 6 steps): 46 s on 4 vCPUs (Intel Xeon).", "r²SCAN single point with band energies (6 atoms, 360 k-points, bands at 286 k-points): 7 s on 16 vCPUs (AMD EPYC).", "Together these used 9.9 vCPU-minutes."]}}